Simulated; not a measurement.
{"formula": "GaSn", "space_group": "Cmcm", "property": "electric field gradients and quadrupole couplings", "method": {"name": "r²SCAN", "program": "dft", "known_error": "In our tests on 74 crystals, 83 quadrupole couplings of various elements lay typically 10% from the measured ones, and within 25% four times in five, though small ones can be far off."}, "notes": ["The gradients are for atoms at rest. Vzz is the tensor's principal value of largest size. A coupling is the size of eQVzz/h, for the isotope's tabulated quadrupole moment Q (Stone, IAEA, INDC(NDS)-0833, 2021).", "Spin–orbit coupling is left out, which can move the gradients at and beside Sn. In our tests it moved some heavy elements' by next to nothing, and Bi's in Bi₂Se₃ by over half.", "The remaining notes are on the crystal's structure and ground state.", "r²SCAN puts grey tin, the reference for Sn, about 0.1 eV per atom too far below white tin, the metal (against the real difference in Mehl et al., arXiv:2010.07168). So a metal's formation energy can be about 0.1 eV too high for each Sn atom, as our fit to measured intermetallics also finds, with a wide scatter. That changes its energy above the hull only where elemental Sn is a competing phase."], "caution": "Some of these results are doubtful; see the notes after them.", "structure": {"cell": {"a": 3.013, "b": 17.901, "c": 3.442}, "sites": [["Ga", "4c", 0, 0.2063, 0.25], ["Sn", "4c", 0, 0.9261, 0.25]], "relaxed_in": "r²SCAN", "starting_structure": "a calculated one from the Alexandria database"}, "values": {"sites": {"Ga": {"Vzz_1e21_V_per_m2": -2.32, "asymmetry": 0.13, "Vzz_axis": "along b", "isotope": "69Ga", "quadrupole_coupling_size_MHz": 9.59, "highest_NQR_line_MHz": 4.81}, "Sn": {"Vzz_1e21_V_per_m2": 8.94, "asymmetry": 0.44}}}, "ground_state": {"method": "r²SCAN", "program": "dft", "energy_above_hull_meV_per_atom": 142, "magnetic_order": "none"}, "notes_on_the_results": {"notes": ["By Löwdin's projections, Ga's p orbital along the axis of Vzz holds 0.66 electrons, and the two across it 0.59 each on average. These counts move charge from anions to cations, so they compare only between sites with like neighbours, and to about 0.03 electron. In our tests an imbalance of under 0.2 electron followed the gradient poorly.", "At Sn, a coarser mesh of k-points may change the gradient by up to a quarter, or by 0.04 × 10²¹ V/m² where it is small.", "The remaining notes are on the crystal's structure and ground state.", "The crystal's relaxation began in space group P2_1/m with 4 atoms in the primitive cell, and ended within 0.03 Å of the higher symmetry of space group Cmcm."]}, "run_times": {"this_property": ["r²SCAN single point with electric field gradients, 2 runs (4 atoms): 21 s (4,410 k-points) and 49 s (11,400 k-points) on 16 vCPUs (Intel Xeon).", "r²SCAN single point (4 atoms, 2,376 k-points): 29 s on 16 vCPUs (Intel Xeon).", "Together these used 26 vCPU-minutes."]}}